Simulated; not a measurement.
{"formula": "K2AgF5", "space_group": "C2/c", "property": "refractive index and optical absorption", "method": {"name": "r²SCAN by independent particles, moved to HSE06's gap, without excitons, local fields, phonons or spin–orbit coupling", "program": "dft", "known_error": "We have no test on magnets, and in our tests on 54 other crystals with direct gaps over 1.2 eV, it missed the refractive index measured below the gap by 3% on average."}, "notes": ["The onsets share the error of HSE06's gap. We have no test on such magnets, and in our tests on 44 magnetic insulators of 3d metals HSE06 missed the measured gap by 0.7 eV on average.", "The remaining notes are on the crystal's structure and ground state.", "r²SCAN can choose the wrong magnetic order, or give one to a crystal that really has none."], "caution": "Some of these results are doubtful; see the notes after them.", "structure": {"cell": {"a": 12.086, "b": 6.018, "c": 8.267, "beta": 109.95}, "sites": [["K", "8f", 0.171, 0.4874, 0.3355], ["Ag", "4a", 0, 0, 0], ["F", "4e", 0, 0.0338, 0.25], ["F", "8f", 0.1292, 0.241, 0.5741], ["F", "8f", 0.1323, 0.234, 0.0566]], "relaxed_in": "r²SCAN", "starting_structure": "a calculated one from the Alexandria database"}, "values": {"refractive_index_at_long_wavelengths": 1.86, "electronic_permittivity": 3.47, "refractive_index_at_589_nm": 2.2, "refractive_index_at_589_nm_by_polarisation": {"nearly perpendicular to the bc plane": 1.66, "nearly perpendicular to the ac plane": 1.66, "along c": 3.0}, "birefringence_at_long_wavelengths": 0.691, "birefringence_at_589_nm": 1.34, "abbe_number": null, "onset_of_direct_absorption_at_1_per_μm_eV": 2.33, "onset_above_band_gap_eV": 0.05, "onset_of_direct_absorption_at_10_per_μm_eV": 2.74, "direct_absorption_at_589_nm_per_μm": 0, "efficiency_of_an_ideal_solar_cell_0.5_μm_thick_by_direct_absorption_percent": 9.2}, "ground_state": {"method": "r²SCAN", "program": "dft", "energy_above_hull_meV_per_atom": 24, "magnetic_order": "antiferromagnetic"}, "notes_on_the_results": {"notes": ["Every transition is moved up by 1.64 eV, which makes the least direct gap 2.32 eV, as in HSE06. The band gap in HSE06 is 2.29 eV, and without phonons nothing is absorbed between the two.", "The transition across r²SCAN's least direct gap is forbidden or nearly so: its Kane energy 2|p|²/m is under 0.01 eV. The first transition at that point whose mean Kane energy is 1 eV or more lies 0.45 eV higher.", "Some polarisation reaches 1 per μm at 2.32 eV, but from 2.42 to 2.70 eV none does, and only at 3.71 eV do they all. The first polarisation lies at 8° from c and the last perpendicular to the bc plane, 82° apart. In between, the strongest absorption falls back to 0.03 per μm, at 2.67 eV.", "Up to 9 eV, the mean ε₂, smoothed by 0.1 eV, has 5 peaks, of which the lowest in energy and the most prominent are 12 at 2.8 eV, 3.1 at 4.9 eV, 3.5 at 5.4 eV and 2.7 at 5.8 eV.", "The mean index rises by 0.6844 from 656 to 486 nm, for an Abbe number of 1.8, which doesn't count, since the crystal absorbs at or near those wavelengths.", "Sunlight (AM1.5G) offers 9.2 mA/cm² above the band gap of 2.29 eV, of which a film 500 nm thick on a mirror, with no reflection at its front, absorbs 5.1. With only the radiative loss of a perfect absorber with that gap, a film's efficiency would be 9.2%. That is as uncertain as the absorption near the edge.", "The shift exceeds the gap that it corrects, so the strength of the absorption near the edge is uncertain. Where that absorption is strong, the index is uncertain too, even at long wavelengths. In a magnet one shift for all transitions is crude, and those within an ion's own shell, which colour many such crystals, are missing.", "A weaker band lies below the main absorption, and the onset at 1 per μm may be either's.", "The remaining notes are on the crystal's structure and ground state.", "Without a U, the gap in r²SCAN of a compound with moments on an open d shell can be several times too narrow."]}, "run_times": {"this_property": ["HSE06 single point with band energies (32 atoms, 12 k-points, bands at 7 k-points, spin-polarised): 1.7 min on 16 vCPUs (Intel Xeon).", "r²SCAN single point with independent-particle optics (32 atoms, 90 k-points, 256 bands, k·p interpolation between the k-points, spin-polarised): 6.1 min on 16 vCPUs (Intel Xeon).", "r²SCAN single point with independent-particle optics (32 atoms, 90 k-points, 1 k-point for the optics, 43 empty bands, spin-polarised): 41 s on 16 vCPUs (AMD EPYC).", "Together these used 2.3 vCPU-hours."]}}